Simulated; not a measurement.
{"formula": "AlTa2O6", "space_group": "P4_2/mnm", "property": "electric field gradients and quadrupole couplings", "method": {"name": "r²SCAN", "program": "dft", "known_error": "In our tests on 74 crystals, none a known magnet or with a U, 83 quadrupole couplings lay typically 10% from the measured ones, but small ones can be far off, and in four salts with nearly degenerate d orbitals Fe's Mössbauer splittings were mostly 1.6 to 3 times too large."}, "notes": ["The gradients are for atoms at rest. Vzz is the tensor's principal value of largest size. A coupling is the size of eQVzz/h, for the isotope's tabulated quadrupole moment Q (Stone, IAEA, INDC(NDS)-0833, 2021). A site's number counts its element's sites in the structure's order.", "Spin–orbit coupling is left out, which can move the gradients at and beside Ta. In our tests it moved some heavy elements' by next to nothing, and Bi's in Bi₂Se₃ by over half.", "The gradients are those of the magnetic state, whose order, uneven filling of the orbitals or slight distortion can give a site a gradient or an asymmetry that the structure's symmetry forbids. Where it makes a site's atoms differ, the largest is given. An NQR line leaves out the hyperfine field of that order, which would split it.", "The remaining notes are on the crystal's structure and ground state.", "r²SCAN can choose the wrong magnetic order, or give one to a crystal that really has none."], "caution": "The crystal's structure or ground state is in some doubt; see the notes after the results.", "values": {"sites": {"Al": {"Vzz_1e21_V_per_m2": -0.91, "asymmetry": 0.52, "Vzz_axis": "at right angles to c (towards a neighbouring O)", "isotope": "27Al", "quadrupole_coupling_size_MHz": 3.22, "highest_NQR_line_MHz": 0.923}, "Ta": {"Vzz_1e21_V_per_m2": -7.26, "asymmetry": 0.67, "isotope": "181Ta", "quadrupole_coupling_size_MHz": 556, "highest_NQR_line_MHz": 114}, "O1": {"Vzz_1e21_V_per_m2": -2.95, "asymmetry": 0.52, "isotope": "17O", "quadrupole_coupling_size_MHz": 1.82, "highest_NQR_line_MHz": 0.522}, "O2": {"Vzz_1e21_V_per_m2": -2.88, "asymmetry": 0.13, "isotope": "17O", "quadrupole_coupling_size_MHz": 1.78, "highest_NQR_line_MHz": 0.532}}}, "structure": {"cell": {"a": 4.632, "c": 8.98}, "sites": [["Al", "2a", 0, 0, 0], ["Ta", "4e", 0, 0, 0.3392], ["O", "4f", 0.2859, 0.2859, 0], ["O", "8j", 0.3053, 0.3053, 0.3398]], "relaxed_in": "r²SCAN", "starting_structure": "a calculated one from the Alexandria database"}, "ground_state": {"method": "r²SCAN", "program": "dft", "energy_above_hull_meV_per_atom": 34, "magnetic_order": "antiferromagnetic"}, "notes_on_the_results": {"notes": ["By Löwdin's projections, Al's p orbital along the axis of Vzz holds 0.44 electrons, and the two across it 0.43 each on average. These counts move charge from anions to cations, so they compare only between sites with like neighbours, and to about 0.03 electron. In our tests an imbalance of under 0.2 electron followed the gradient poorly.", "The remaining notes are on the crystal's structure and ground state.", "Where a spin is spread over several atoms, as here, the gap in r²SCAN was typically about half of HSE06's in our tests."]}, "run_times": {"this_property": ["r²SCAN single point with electric field gradients (18 atoms, 192 k-points, spin-polarised): 15 s on 16 vCPUs (AMD EPYC).", "r²SCAN single point (18 atoms, 192 k-points, spin-polarised): 20 s on 16 vCPUs (AMD EPYC).", "Together these used 9.3 vCPU-minutes."]}}